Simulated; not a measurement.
{"formula": "Ca5N2S2", "space_group": "C2/m", "property": "band gap", "method": {"name": "HSE06, without phonons or spin–orbit coupling, but for the values that name the coupling", "program": "dft", "known_error": "In our tests on 150 semiconductors to which it gave 1 to 4 eV, HSE06 missed the measured gap by 0.3 eV on average, and was up to about 1 eV too narrow in ionic ones."}, "structure": {"cell": {"a": 13.064, "b": 4.607, "c": 7.53, "beta": 124.93}, "sites": [["Ca", "2a", 0, 0, 0], ["Ca", "4i", 0.1191, 0, 0.7338], ["Ca", "4i", 0.3518, 0, 0.6208], ["N", "4i", 0.1126, 0, 0.4173], ["S", "4i", 0.3768, 0, 0.0327]], "relaxed_in": "r²SCAN", "starting_structure": "a calculated one from the Alexandria database"}, "values": {"band_gap_eV": 2.42, "gap_type": "direct", "valence_top_at": "Γ", "conduction_bottom_at": "Γ", "least_direct_gap_eV": 2.42, "band_gap_with_spin_orbit_eV": 2.42}, "ground_state": {"method": "r²SCAN", "program": "dft", "energy_above_hull_meV_per_atom": 63, "band_gap_eV": 1.85, "magnetic_order": "none"}, "notes_on_the_results": {"notes": ["Spin–orbit coupling doesn't change the gap in r²SCAN on this structure, and so is taken not to change HSE06's."]}, "run_times": {"this_property": ["HSE06 single point with band energies (9 atoms, 45 k-points, bands at 5 k-points): 12 s on 16 vCPUs (AMD EPYC).", "r²SCAN+SOC single point with band energies (9 atoms, 45 k-points, with a search for the band edges over many further k-points): 13 s on 16 vCPUs (AMD EPYC).", "Together these used 6.7 vCPU-minutes.", "Of these, the runs added for a study of the band edges with spin–orbit coupling (methods run: r²SCAN+SOC) used 3.5 vCPU-minutes.", "A calculation may also rest on runs that weren't added for it."]}}